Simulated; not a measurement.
{"formula": "HfFeIn5", "space_group": "P4/mmm", "property": "orbital make-up of the electronic states", "method": {"name": "r²SCAN, with Löwdin's projections of the states", "program": "our DFT code", "known_error": "In our tests on 61 crystals, our DFT code and VASP agreed within 0.05 eV on a centre and 1 point on a share nine times in ten, but another choice of orbitals often changes a share by 10 to 60% of itself, and typically moves a centre by 0.1 eV, or by 0.3 for an early metal's d and 0.7 for a metal's p."}, "notes": ["Our DFT code projects the states on free atoms' orbitals, made orthogonal by Löwdin's method, and our own script averages over energy, so counts and shares are approximate.", "A shell's centre is the mean energy of the middle 80% of its filled states, over all its element's atoms, and its marks are the means around their 10% and 90% points. Its count includes its share of the bonds, so a formally empty shell has one too.", "Energies are from the Fermi level, and states are counted down to −12 eV, or −17 for Hf 5d, In 5s and In 5p. A shell may have gaps between its marks, so its centre is a mean and needn't be a level. Weight in a distant band can pull a mark far out, and the centre too.", "Densities of states are of both spins, and are converged to about 5%, except beside narrow peaks and in dips. Those at the Fermi level are averaged over about 0.1 eV, so beside a steep edge they take in its tail.", "The rest of the states lies in shells that aren't named, such as most elements' outer s, or in no orbital, as between the atoms. Most metals' empty p shells aren't projected on, so their neighbours' counts and shares take in part of that weight.", "These states are calculated without spin–orbit coupling, which would split Hf 5d and In 5p.", "The remaining notes are on the crystal's structure and ground state.", "r²SCAN puts the magnetic metals Cr, Fe and Co too low in energy beside many of their compounds, so one that has been made can seem unstable, most of all where that element is among its competing phases.", "r²SCAN can give a metal moments that are too large, or that the real one lacks, and can choose the wrong order."], "structure": {"cell": {"a": 4.501, "c": 7.375}, "sites": [["Hf", "1a", 0, 0, 0], ["Fe", "1b", 0, 0, 0.5], ["In", "1c", 0.5, 0.5, 0], ["In", "4i", 0, 0.5, 0.2971]], "relaxed_in": "r²SCAN", "starting_structure": "a guess, made by putting other elements into a known structure and scaling its cell"}, "values": {"filled_shells": {"Hf 5d": {"electrons_per_atom": 3.2, "centre_eV": -2.49, "lower_mark_eV": -6.2, "upper_mark_eV": -0.6}, "Fe 3d": {"electrons_per_atom": 6.9, "centre_eV": -2.58, "lower_mark_eV": -4.0, "upper_mark_eV": -0.8}, "In 5s": {"electrons_per_atom": 1.1, "centre_eV": -6.25, "lower_mark_eV": -9.5, "upper_mark_eV": -2.3}, "In 5p": {"electrons_per_atom": 2.1, "centre_eV": -3.92, "lower_mark_eV": -8.2, "upper_mark_eV": -1.1}}, "states_at_the_fermi_level_per_eV_per_atom": 0.41, "mean_states_per_eV_per_atom_in_ranges_from_the_fermi_level": {"−1.5 to 0 eV": 0.47, "−0.3 to 0 eV": 0.34, "0 to 0.3 eV": 0.53, "0 to 1.5 eV": 0.66}, "shares_at_the_fermi_level_percent": {"In 5p": 34, "Fe 3d": 30, "Hf 5d": 23, "In 5s": 8, "the rest": 6}, "states_at_the_fermi_level_per_eV_per_atom_of_its_element": {"Hf 5d": 0.65, "Fe 3d": 0.86, "In 5s": 0.048, "In 5p": 0.19}}, "ground_state": {"method": "r²SCAN", "program": "our DFT code", "energy_above_hull_meV_per_atom": 100, "magnetic_order": "antiferromagnetic"}, "notes_on_the_results": {"notes": ["Within 1.5 eV of the Fermi level the density of states, per eV and atom and averaged over about 0.1 eV, is highest (0.81) at +0.90 eV. Within 1.5 eV of the Fermi level it is lowest (0.26) at −0.35 eV."]}, "run_times": {"this_property": ["Our DFT code, r²SCAN single point with density of states (14 atoms, 6×6×6 k-mesh, 11×11×11 k-mesh for the density of states, spin-polarised): 48 s on 16 vCPUs (AMD EPYC)."]}}